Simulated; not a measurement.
{"formula": "Ba2AgRhO6", "space_group": "I4/m", "property": "relaxed structure and formation energy", "method": {"name": "r²SCAN", "program": "dft", "known_error": "On oxides and halides in our tests, it missed measured formation enthalpies by 0.07 eV per atom and volumes by 1% on average. Its competing phases and elements may have used any of our builds. Put on one zero, their energies agreed within 0.13 meV per atom in nine of ten, but about one magnetic run in fifty ended in another state."}, "notes": ["The hull is built from a list of measured and predicted phases of these elements, in the same method. Most of those were relaxed by a learned potential and then loosely by DFT, which in a few left the potential's cell as it was.", "In our tests the cohesive energies of 22 transition metals missed by 0.4 eV per atom on average, and a compound carries its elements' errors in proportion.", "The states at the Fermi level are averaged over about 0.1 eV.", "A label such as O1 counts that element's sites, in the structure's order.", "The formation energy is relative to fcc Ag, bcc Ba, fcc Rh and O₂ molecules.", "Our list of phases has no other structure of this formula, so none was compared.", "Without a U, r²SCAN can turn an insulating oxide or halide with moments into a metal.", "The calculation leaves out spin–orbit coupling, which is strong on Rh, and can change or remove the moments, and with them the order and any gap.", "r²SCAN can give a metal moments that are too large, or that the real one lacks, and can choose the wrong order."], "values": {"formation_energy_eV_per_atom": -1.572, "energy_above_hull_meV_per_atom": 49, "cohesive_energy_eV_per_atom": 4.51, "band_gap_eV": 0.0, "states_at_fermi_level_per_eV_per_atom": 0.2, "unenhanced_sommerfeld_coefficient_mJ_per_K2_per_mol_of_atoms": 0.46, "density_g_per_cm3": 6.79, "volume_Å3_per_atom": 14.22, "magnetic_order": "ferromagnetic", "kind_of_order_is_decided_in_this_method": true, "net_moment_μB_per_formula_unit": 3.3, "dimensions_of_bonding": 3, "is_polar": false, "nearest_neighbours_Å": {"Rh–O": 1.91, "Ag–O": 2.12, "Ba–O": 2.74}, "neighbours": {"Ag": "6 O (4 at 2.12 and 2 at 2.52 Å) [AgO₆ octahedron, uneven bonds]", "Ba": "12 O (4 at 2.74, 4 at 2.85 and 4 at 3.26 Å) [distorted BaO₁₂ cuboctahedron]", "Rh": "6 O (2 at 1.91 and 4 at 1.96 Å) [RhO₆ octahedron]", "O1": "1 Rh at 1.91 Å, 1 Ag at 2.52 Å (Rh–O–Ag 180°) and 4 Ba at 2.85 Å", "O2": "1 Rh at 1.96 Å, 1 Ag at 2.12 Å (Rh–O–Ag 158°) and 4 Ba (2 at 2.74 and 2 at 3.26 Å)"}, "shortest_distances_of_other_pairs_Å": {"Ag–Ba": 3.6, "Ba–Rh": 3.6}, "lowest_mixture_of_other_formulas": [{"formula": "BaAg2O4", "space_group": "I4_1/a", "share_of_atoms": 0.35, "formation_energy_eV_per_atom": -1.074, "structure_is_by_analogy": true}, {"formula": "Ba9Rh8O27", "space_group": "P1", "share_of_atoms": 0.339, "formation_energy_eV_per_atom": -1.837, "structure_is_from": "the Materials Project"}, {"formula": "Ba6Rh5O16", "space_group": "Cmce", "share_of_atoms": 0.208, "formation_energy_eV_per_atom": -1.955, "structure_is_by_analogy": true}, {"formula": "BaO2", "space_group": "I4/mmm", "share_of_atoms": 0.104, "formation_energy_eV_per_atom": -2.087, "structure_is_from": "the Materials Project"}], "energy_above_that_mixture_meV_per_atom": 49}, "structure": {"cell": {"a": 5.663, "c": 8.865}, "sites": [["Ag", "2a", 0, 0, 0], ["Ba", "4d", 0, 0.5, 0.25], ["Rh", "2b", 0, 0, 0.5], ["O", "4e", 0, 0, 0.284], ["O", "8h", 0.2123, 0.3085, 0]], "relaxed_in": "r²SCAN", "before_relaxation": {"source": "a calculated one from the Alexandria database", "space_group": "C2/m", "cell": {"a": 10.551, "b": 5.777, "c": 5.851, "beta": 122.15}, "sites": [["Ag", "2a", 0, 0, 0], ["Ba", "4i", 0.2472, 0, 0.7378], ["Rh", "2d", 0, 0.5, 0.5], ["O", "4i", 0.2865, 0, 0.2312], ["O", "8j", 0.0382, 0.2575, 0.3007]]}}, "notes_on_the_results": {"notes": ["DFT reaches this structure both by itself and after a learned potential has taken the relaxation's first steps. No distortion of lower symmetry was looked for, except any that an order of spins or orbitals brings, so the crystal may be unstable against one.", "The crystal's relaxation began in space group C2/m with 10 atoms in the primitive cell, and ended within 0.03 Å of the higher symmetry of space group I4/m.", "Through its 6 O, Ag shares faces with 8 Ba, and corners with 6 Rh. Through its 12 O, Ba shares faces with 4 Ag, 6 Ba and 4 Rh, and corners with 12 Ba. Through its 6 O, Rh shares faces with 8 Ba, and corners with 6 Ag.", "Its electrons could fill whole bands, but these overlap the next by at least 1.08 eV."]}, "run_times": {"relaxation_and_ground_state": ["The learned potential PET-MAD, first guess at the structure, which DFT may not use (10 atoms): 11 s on 4 vCPUs (AMD EPYC).", "r²SCAN single point, 9 runs (10 atoms): from 13 s (192 k-points, light settings) to 23 s (192 k-points, spin-polarised, light settings) on 4 vCPUs (AMD EPYC), summing to 2.8 min.", "r²SCAN single point, 17 runs (spin-polarised): from 11 s (20 atoms, 90 k-points, light settings) to 42 s (10 atoms, 9×9×9 k-mesh) on 16 vCPUs (AMD EPYC), summing to 5.6 min.", "r²SCAN relaxation, 14 runs (spin-polarised): from 10 s (10 atoms, 5×5×5 k-mesh, 2 steps) to 77 s (20 atoms, 150 k-points, 12 steps) on 16 vCPUs (AMD EPYC), summing to 11 min.", "r²SCAN single point with band energies (10 atoms, 9×9×9 k-mesh, bands at 826 k-points, spin-polarised): 56 s on 16 vCPUs (AMD EPYC).", "Together these used 5.0 vCPU-hours."]}}